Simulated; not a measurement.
{"formula": "Si", "space_group": "Fd-3m", "property": "the elastic constants, and the bulk, shear and Young's moduli", "method": {"name": "small strains, starting from the crystal as relaxed in optB86b-vdW", "program": "VASP 6.6.1", "run_in": "optB86b-vdW", "as_run": ["VASP strained the relaxed crystal, in optB86b-vdW."], "in_general": "The cell is strained slightly along each independent direction, its atoms are relaxed, and the elastic constants are read from the stresses, in the ground state's own method and magnetic order. The moduli are Hill's means for a dense polycrystal at 0 K. They say how a perfect crystal gives at first, and nothing of when it yields or breaks. Our DFT code, VASP or ABINIT gives the forces and stresses, and our own scripts fit the constants to them. Outside our DFT code they also relax the atoms, and they correct VASP's stress for its cutoff."}, "notes": ["VASP strained the relaxed crystal, in optB86b-vdW."], "values": {"bulk_modulus_in_GPa": 91, "shear_modulus_in_GPa": 63, "Young's_modulus_in_GPa": 153}, "structure": {"origin_choice": 2, "cell": {"a": 5.457}, "sites": [["Si", "8a", 0.125, 0.125, 0.125]], "relaxed_in": "optB86b-vdW", "starting_structure": "a measured one from the Crystallography Open Database"}, "notes_on_the_results": {"notes": ["Elastic constants in GPa (atoms relaxed under strains of about 1%): C₁₁ = 154, C₁₂ = 59.1, C₄₄ = 75.3.", "A polycrystal, by Hill's mean: bulk modulus 90.8 GPa, shear modulus 62.6 GPa, Young's modulus 153 GPa, Poisson's ratio 0.22."]}, "run_times": {"this_calculation": ["The learned potential PET-OMat, finite-difference Hessian to precondition DFT's relaxation, 2 runs (2 atoms): 11 to 14 s each on 4 vCPUs (AMD EPYC).", "VASP, optB86b-vdW relaxation in a fixed cell for the elastic constants, 2 runs (2 atoms, 11×11×11 k-mesh, 2 steps): 25 to 35 s each on 16 vCPUs (AMD EPYC).", "Together these used 18 vCPU-minutes."]}}